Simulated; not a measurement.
{"formula": "LaCuSnS3", "space_group": "Pnma", "property": "spin–orbit splittings at the band edges", "method": {"name": "r²SCAN with spin–orbit coupling", "program": "dft", "known_error": "In our tests on 11 semiconductors with no atom heavier than tellurium, r²SCAN's split-off energies were typically 5% under the measured ones (in Carrier and Wei, arXiv:cond-mat/0403409), while its gaps are usually too narrow, and its spin splittings have had only one test against measurement (Sakano et al., arXiv:1205.3005)."}, "notes": ["The bands, and so the gap, were made self-consistent with spin–orbit coupling, with no atom moved.", "The crystal has an inversion, which with time reversal keeps every level twofold, so no band's spins are split.", "The remaining notes are on the crystal's structure and ground state.", "r²SCAN puts Cu's and Ag's filled d levels too high, so such a compound's gap is typically 0.6 to 1.1 eV too narrow, and can close."], "values": {"r²SCAN_gap_without_the_coupling_eV": 1.18, "r²SCAN_gap_with_the_coupling_eV": 1.14, "valence_top_at": "Γ", "conduction_bottom_at": "Γ", "valence_spin_splitting_meV": 0, "valence_spin_splitting_coefficient_α_eV_Å": 0, "conduction_spin_splitting_meV": 0, "conduction_spin_splitting_coefficient_α_eV_Å": 0}, "structure": {"cell": {"a": 8.079, "b": 4.129, "c": 15.997}, "sites": [["La", "4c", 0.2385, 0.25, 0.0411], ["Cu", "4c", 0.1267, 0.25, 0.3703], ["Sn", "4c", 0.0984, 0.25, 0.7643], ["S", "4c", 0.0118, 0.25, 0.6004], ["S", "4c", 0.194, 0.25, 0.2253], ["S", "4c", 0.3764, 0.25, 0.4373]], "relaxed_in": "r²SCAN", "starting_structure": "a calculated one from the Open Quantum Materials Database"}, "ground_state": {"method": "r²SCAN", "program": "dft", "energy_above_hull_meV_per_atom": 48, "magnetic_order": "none"}, "notes_on_the_results": {"notes": ["Without the coupling, neither edge is a threefold level that lies clear of the other bands, so no split-off energy is given."]}, "run_times": {"this_property": ["r²SCAN+SOC single point with band energies (24 atoms, 16 k-points, with a search for the band edges over many further k-points): 29 s on 16 vCPUs (AMD EPYC)."]}}